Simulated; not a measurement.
{"formula": "CsCl", "space_group": "Pm-3m", "property": "effective masses", "method": {"name": "r²SCAN+rVV10 without spin–orbit coupling or phonons, as the bare bands' conductivity masses, averaged over each edge's carriers at 300 K", "program": "The DFT code and BoltzTraP2 26.3.1", "known_error": "We have no test on bands as narrow as its holes', whose masses depend strongly on the functional, and whose real carriers often hop as small polarons, while in our tests the electrons' masses of 12 semiconductors were 8% off HSE06's."}, "notes": ["The distance to the next band is the least at one k-point, among the states within 0.1 eV of the edge.", "Spin–orbit coupling splits a degenerate valence top, and in our tests on nine cubic crystals made the holes' density-of-states mass 1.8 times lighter.", "The remaining notes are on the crystal's structure and ground state.", "The gap of a halide in r²SCAN+rVV10 is typically 25 to 35% too narrow, by our tests."], "values": {"electron_mass_mₑ": 0.6, "electron_density_of_states_mass_mₑ": 1.0, "effective_density_of_conduction_states_at_300_K_per_cm3": 2.7e+19, "conduction_bottom_at": "Γ", "distance_to_the_next_conduction_band_eV": 0.0, "hole_mass_mₑ": 3.3, "hole_density_of_states_mass_mₑ": 6.2, "effective_density_of_valence_states_at_300_K_per_cm3": 3.9e+20, "valence_top_at": "Γ", "distance_to_the_next_valence_band_eV": 0.0}, "structure": {"cell": {"a": 4.085}, "sites": [["Cs", "1a", 0, 0, 0], ["Cl", "1b", 0.5, 0.5, 0.5]], "relaxed_in": "r²SCAN+rVV10", "starting_structure": "a measured one from the Crystallography Open Database"}, "ground_state": {"method": "r²SCAN+rVV10", "program": "dft", "energy_above_hull_meV_per_atom": 0, "magnetic_order": "none"}, "notes_on_the_results": {"notes": ["Two bands meet at the conduction bottom.", "Three bands meet at the valence top."]}, "run_times": {"this_property": ["r²SCAN+rVV10 single point with band energies, 6 runs (2 atoms, 128 k-points): from 5 s (bands at 40 k-points) to 8 s (bands at 320 k-points) on 4 vCPUs (AMD EPYC), summing to 35 s.", "BoltzTraP2, band interpolation and Boltzmann transport (2 atoms, 6 bands, 312 irreducible k-points): 27 s on 4 vCPUs (AMD EPYC).", "Together these used 4.1 vCPU-minutes."]}}